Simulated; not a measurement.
{"formula": "Na2TlPuBr8", "space_group": "P2/m", "property": "magnetic ground state among collinear orders", "method": {"name": "r²SCAN+U (U = 1 eV on Pu)", "program": "dft", "known_error": "Our tests don't give its error for the magnetic order of a compound of Np or Pu, and it can choose the wrong order, or give one to a crystal that really has none."}, "notes": ["The moments are spins alone, and a site's is that within a sphere whose radius is about 0.4 of its atom's shortest bond.", "The values with spin–orbit coupling rest on a further run, with no atom moved and the spins started along c. All the others leave it out. A small change in an actinide's spin doesn't show that the coupling matters little.", "The moments on plutonium are the spins alone, without the orbital moment, which opposes the spin and is usually as large or larger. The real moments on plutonium, and their order, may be quite different, or they may vanish. With five 5f electrons plutonium's real moment is about 1 μB at most, and with six it is zero, so a larger spin here doesn't mean a larger real moment.", "The ground state's two gaps alone don't show whether spin–orbit coupling has inverted the bands.", "With spin–orbit coupling a gap in r²SCAN+U is usually too narrow, unless the bands are inverted, so it needn't be nearer the real one than the gap without."], "caution": "Some of these results are doubtful; see the notes after them.", "values": {"magnetic_order": "antiferromagnetic", "kind_of_order_is_decided_in_this_method": false, "net_moment_μB_per_formula_unit": 0.0, "site_moments_μB": {"Pu": [4.79, -4.79]}, "with_spin_orbit": {"sizes_of_spin_moments_μB": {"Pu": 4.62}}, "without_it_on_the_same_k_points": {"sizes_of_spin_moments_μB": {"Pu": 4.79}}, "list_of_orders": [{"order": "the ground state's order (spins opposed in all of the Pu–Pu pairs at 6.65 Å, none at 6.86 Å and all at 8.71 Å)", "energy_meV_per_magnetic_atom": -0.5}, {"order": "spins opposed in none of the Pu–Pu pairs at 6.65 Å, all at 6.86 Å and none at 8.71 Å", "energy_meV_per_magnetic_atom": -0.5}, {"order": "spins opposed in none of the Pu–Pu pairs at 6.65 Å, all at 6.86 Å and all at 8.71 Å", "energy_meV_per_magnetic_atom": -0.5}, {"order": "spins opposed in all of the Pu–Pu pairs at 6.65 Å, none at 6.86 Å and none at 8.71 Å", "energy_meV_per_magnetic_atom": -0.3}, {"order": "parallel spins", "energy_meV_per_magnetic_atom": 0}]}, "structure": {"cell": {"a": 6.646, "b": 8.707, "c": 6.855, "beta": 93.52}, "sites": [["Na", "2i", 0, 0.25, 0], ["Tl", "1g", 0.5, 0, 0.5], ["Pu", "1h", 0.5, 0.5, 0.5], ["Br", "2m", 0.2571, 0, 0.1741], ["Br", "2n", 0.2403, 0.5, 0.159], ["Br", "4o", 0.2698, 0.2436, 0.6544]], "relaxed_in": "r²SCAN+U (U = 1 eV on Pu)", "starting_structure": "a calculated one from the Alexandria database"}, "ground_state": {"method": "r²SCAN+U", "program": "dft", "energy_above_hull_meV_per_atom": 31}, "notes_on_the_results": {"notes": ["By their coarse meshes of k-points, the list's energies can be several meV off.", "The lowest orders that were compared lie within 1 meV per magnetic atom of each other, so in this method the crystal would order only below about 10 K, if at all, unless other pairs of spins couple more strongly.", "The crystal's relaxation moved far from the starting structure.", "The magnetic order is undecided, since the lowest states are too close to rank with confidence. One of them has a net moment of 5.0 μB per formula unit, and the values are for another. Spins are opposed in all of the Pu–Pu pairs at 6.65 Å and in none at 6.86 Å. The spins form alternating (110) layers, 5.3 Å apart. With its spins parallel, the net moment is 5.00 μB per formula unit, which counts the spin outside the spheres too.", "This is the lowest state found from 12 collinear starts. The list's distances and energies, per Pu, are from rougher runs with fewer k-points, on the structure relaxed from parallel spins. With the full k-points, and relaxed only where that promised a gain, this state lies 0.5 meV per Pu below parallel spins. Relaxing this order promised next to no gain, so its structure is the one to which the parallel start relaxed. The list leaves out further states, from −0.3 up.", "The electrons with a U may settle in several states, and this is the lowest that a search found in this cell."]}}